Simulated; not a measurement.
{"formula": "Ca3Au2Ga", "space_group": "P4/mmm", "property": "plasma frequency and Fermi velocity", "method": {"name": "r²SCAN", "program": "The DFT code and BoltzTraP2 26.3.1", "known_error": "In our tests on 28 metals, its plasma frequencies missed the measured ones by 13% in the median and were mostly too high, most of all in the magnets Fe and FeSn, at 1.7 and 2.6 times the measured."}, "notes": ["BoltzTraP2 interpolated the bands from 889 irreducible k-points. The sums over the Fermi surface are at 300 K, without spin–orbit coupling. The plasma frequency is Drude's, unscreened. All electrons are taken to have one mean free path λ, which isn't calculated. Correlations that make electrons heavier are left out."], "structure": {"cell": {"a": 3.567, "c": 11.219}, "sites": [["Ca", "1a", 0, 0, 0], ["Ca", "2g", 0, 0, 0.3277], ["Au", "2h", 0.5, 0.5, 0.1661], ["Ga", "1d", 0.5, 0.5, 0.5]], "relaxed_in": "r²SCAN", "starting_structure": "a calculated one from the Alexandria database"}, "values": {"plasma_frequency_eV": 5.61, "rms_fermi_velocity_1e5_m_per_s": 6.88, "resistivity_times_mean_free_path_1e-16_ohm_m2": 12.4, "lowest_plasma_frequency_eV": 4.73, "highest_plasma_frequency_eV": 6.0, "resistivity_times_mean_free_path_along_best_axis_1e-16_ohm_m2": 11.0, "resistivity_times_mean_free_path_along_worst_axis_1e-16_ohm_m2": 16.9}, "ground_state": {"method": "r²SCAN", "program": "dft", "energy_above_hull_meV_per_atom": 51, "magnetic_order": "none"}, "notes_on_the_results": {"notes": ["The plasma frequency is 6.00 eV in the ab plane and 4.73 along c, with a root mean square of 5.61. On their own k-mesh, these sums have 0.60 states per eV and atom at the Fermi level.", "The resistivity times λ is 11.0 × 10⁻¹⁶ Ω m² in the ab plane and 16.9 along c, with a harmonic mean of 12.4."]}, "run_times": {"this_property": ["r²SCAN single point with band energies, 2 runs (6 atoms, 324 k-points): 17 s (bands at 60 k-points) and 19 s (bands at 140 k-points) on 4 vCPUs (AMD EPYC).", "r²SCAN single point with band energies, 5 runs (6 atoms, 324 k-points): from 8 s (bands at 355 k-points) to 14 s (bands at 889 k-points) on 16 vCPUs (AMD EPYC), summing to 49 s.", "BoltzTraP2, band interpolation and Boltzmann transport, 4 runs (6 atoms, 7 bands): from 12 s (140 irreducible k-points) to 17 s (355 irreducible k-points) on 4 vCPUs (AMD EPYC), summing to 58 s.", "Together these used 19 vCPU-minutes."]}}